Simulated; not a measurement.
{"defect": "interstitial O", "place": "5.9 Å into the GaN from interface 1, the Ga face, (0001), of GaN under Al₂O₃", "stack": "Al₂O₃ on GaN(0001)", "series": ["interstitial O in a stack of Al₂O₃ on GaN(0001), by its depth at interface 2, the N face, (000-1), of GaN under Al₂O₃"], "model": "The clean cell has 285 atoms and is 11.5 × 11.5 Å in the plane. It repeats 13 Å of GaN and 11 Å of amorphous Al₂O₃, with no vacuum. The cell is a periodic stack of 13 Å of GaN(0001), at its own r²SCAN lattice in the plane, and 11 Å of amorphous Al₂O₃, of about 3.2 g/cm³. The channel's two faces have 14 Ga–O, 12 N–Al, 3 N–H and 1 Ga–H bonds. The film has just enough oxygen to close every shell. The learned potentials NEP89 and PET-MAD melted the film and cooled it over about 110 ps, with restraints that kept the faces' chosen bonds, the layers and a small dipole, and hindered its crystallising. It was chosen from several such quenches for a clean gap and a weak field in the channel, in r²SCAN. r²SCAN made and undid 24 defects in it, to let it settle, and relaxed its atoms and its period. A real interface has many local structures, and this is only one model. The disorder of so small a cell leaves a built-in field of about 0.9 V/nm in the film, in HSE06, which shifts its levels with depth. The Al₂O₃ has partly ordered, following the crystal, with its O in five planes, so it is no true glass, though its band edges are taken as the glass's.", "method": "Plane-wave PAW DFT in our DFT code, with waves that fade out about a cutoff of 510 eV and end at 561, the one k-point (¼, ¼, ¼) and 0.01 eV of Gaussian smearing. The meta-GGA r²SCAN and the screened hybrid HSE06 each relaxed all the atoms, at a fixed lattice. The learned potential PET-MAD, which knows no charge, relaxed 80 starts near this site and proposed 32 forms. Rough neutral single points, and then the relaxed states' orbitals, suggested which charges could be stable with the Fermi level between about -0.3 and 3.5 eV on HSE06's scale below. No charge past ±4 was tried, nor past ±2 in a cell that differs from the clean one only by an O atom or an added H. r²SCAN relaxed the likeliest forms, and some that were built by rule, with the charge +2, +1 or 0. In each charge that it held, it also relaxed any new form among the lowest two that another learned potential found from those forms and 32 or more distortions. That search had two rounds, whose starts and forms are counted together, repeats included. The second had more and other distortions, and handed up to twice as many forms to r²SCAN. HSE06 relaxed the lowest of them and further starts, with the charge +2, +1 or 0. Each charge's lowest state was then solved again, in every functional, with a free spin and a search for lower electronic states. A charge counts only if it stays at the defect. Its periodic images are removed by this study's own solution of Komsa and Pasquarello's model, with a Gaussian charge and a fitted dipole between layers of calculated permittivity, lined up at the far atoms. As a check, HSE06 relaxed each state again in a cell of twice the area, without that search. A layer's band edges are calculated apart, in the same functional on a k-mesh, and lined up by the potential at its inner atoms. They are the bulk material's, and lack a thin layer's confinement, though a monolayer's are those of the lone sheet. A crystal's have r²SCAN's shift from spin–orbit coupling, which nothing else has, and a glass's lie in the tails of its bands. No energy has vibrations or temperature.", "known_errors": "Against 10 measured levels of dangling bonds at Si and SiC under SiO₂, HSE06 was 0.58 eV off on average (28% of the gap). That failed our check, as it did no better between like cases than predicting no change. On Si its +1/0 levels were on average 0.31 eV too low (28%), and its 0/−1 levels 0.13 eV too high (12%). On SiC those of a C adatom over a second-layer C, which may not be the measured centre, were 2.01 eV too high (62%). On the hollow site, which was tried afterwards, its +1/0 level was 0.43 eV too low (13%), and its 0/−1 level 0.92 eV too high (28%). Against 46 measured levels of main-group defects in bulk crystals, placed in the middle of such stacks' channels, HSE06 gave a value for 43, and was 0.13 eV off on average (7% of the gap). That missed our marks, but beat predicting no change between like cases. Against 24 measured levels of transition metals placed likewise, HSE06 was 0.18 eV off on average (13% of the gap). That passed our check. Against 9 measured levels in insulators, which are less surely assigned, HSE06 gave a value for 7, and was 0.54 eV off on average (8% of the insulator's calculated gap), mostly too low. That missed our marks, but beat predicting no change between like cases. Against 36 measured valence offsets at insulators, HSE06 was 0.73 eV off on average (36% of their size), mostly too low. That missed our marks, but beat predicting no change between like cases. HSE06's isotropic hyperfine couplings were a median of 22% from 9 measured ones. That missed our marks, but beat predicting no change between like cases. This stack's HSE06 barrier for holes from GaN into amorphous Al₂O₃, at its (0001) face, is 0.65 eV (60%) under the median of 5 laboratories' measurements, which span 1.4 eV. This stack's HSE06 barrier for holes from GaN into amorphous Al₂O₃, at its (000-1) face, is 0.56 eV (28%) under one laboratory's measurement. This stack's HSE06 barrier for electrons from GaN into amorphous Al₂O₃, at its (0001) face, is 0.40 eV (18%) under one laboratory's measurement. A 4×4 k-mesh moved r²SCAN's formation energies of seven defects by up to 0.03 eV (about 1%) in a stack on Si that is 12 Å wide, and a Si vacancy's by 0.18 eV (about 5%) in one of 11 Å. The search for forms had one round unless the method says two, and it can miss a lower one, above all in a glass. After one round, a harder search put some charge over 0.1 eV lower in r²SCAN in 18 of 70 random defects, by 0.55 eV on average (19% of those formation energies) and up to 1.3. After two, a third round did so in 8 of 50 others, by 0.47 eV on average (23% of those formation energies) and up to 1.0. A state with fewer than two unpaired electrons had our DFT code's light search for lower electronic states, and its standard one lowered none of 180 such states. In 139 defects, VASP's r²SCAN levels on the same structures differed by 0.02 eV on average (0.8% of the first layer's HSE06 gap).", "notes": ["In HSE06 these atoms have left their sites in the clean stack, by up to 2.5 Å: in charge +2 and +1, N72. The energies and levels of such a charge include that rearrangement.", "In HSE06's charge +2 and +1 the added atom has pushed one of the stack's own over 2 Å away. The place given is the added atom's, and the trap may lie several Å from it."], "conventions": "Edges, levels and orbitals count from each functional's own valence edge of GaN, where that layer comes nearest to the defect. A formation energy has the Fermi level there, and exchanges atoms with O₂ molecules. Atoms keep their numbers in the clean stack. The near atoms' places count from the defect's centre, with z across the layers. Each is at its periodic image nearest that, so a bond may cross the cell's edge. An IAO charge is an atom's charge in our DFT code's intrinsic atomic orbitals. A distortion includes any shift of whole layers against each other, which so small a cell can exaggerate.", "band_edges_eV": {"HSE06": {"GaN": {"valence": 0.0, "conduction": 3.21}, "amorphous Al₂O₃": {"valence": -0.37, "conduction": 5.07}}, "HISS": {"GaN": {"valence": 0.0, "conduction": 4.06}, "amorphous Al₂O₃": {"valence": -0.62, "conduction": 5.88}}, "TASK": {"GaN": {"valence": 0.0, "conduction": 3.11}, "amorphous Al₂O₃": {"valence": -0.21, "conduction": 5.91}}, "r²SCAN": {"GaN": {"valence": 0.0, "conduction": 2.36}, "amorphous Al₂O₃": {"valence": -0.12, "conduction": 4.26}}, "G₀W₀ from HSE06, in the bulk crystal, on HSE06's scale, with no like correction to the defect's levels": {"known_error": "G₀W₀'s edges aren't shown to be better than the hybrids'. It has no vertex terms or vibrations, its gap of Si is 1.41 eV, or 26% over the 1.12 measured at room temperature, and a start from r²SCAN made seven crystals' gaps 6 to 15% narrower.", "GaN": {"valence": -0.8, "conduction": 3.11}}}, "lowest held charges as the Fermi level rises through the gap of GaN": {"HSE06": ["+2", "+1", "0"], "HISS": ["+2", "+1", "0"], "TASK": ["+2", "0"], "r²SCAN": ["+2", "+1", "0"]}, "charge_transition_levels": [{"charges": "+2/+1", "eV": {"HSE06": 1.51, "HISS": 1.89, "TASK": 1.22, "r²SCAN": 1.0}, "against GaN": {"in the gap": ["HSE06", "HISS", "TASK", "r²SCAN"]}, "in_HSE06": {"both_charges_can_be_the_lowest": true, "mass_weighted_distortion_angstrom_root_u": 2.4, "from the edges of GaN, eV": {"over_valence": 1.51, "under_conduction": 1.7}, "from the edges of amorphous Al₂O₃, eV": {"over_valence": 1.88, "under_conduction": 3.55}, "at the fixed atoms of charge +2": {"vertical_level_eV": 2.38, "relaxation_energy_eV": 0.87}, "at the fixed atoms of charge +1": {"vertical_level_eV": 0.68, "relaxation_energy_eV": 0.83}, "eV in a cell of twice the area": 1.46}}, {"charges": "+1/0", "eV": {"HSE06": 1.57, "HISS": 1.93, "TASK": 1.12, "r²SCAN": 1.07}, "against GaN": {"in the gap": ["HSE06", "HISS", "TASK", "r²SCAN"]}, "in_HSE06": {"both_charges_can_be_the_lowest": true, "mass_weighted_distortion_angstrom_root_u": 13.0, "note": "The two charges differ in their bonds, so the distortion and any relaxation energy include that rebonding, which may have a barrier.", "from the edges of GaN, eV": {"over_valence": 1.57, "under_conduction": 1.64}, "from the edges of amorphous Al₂O₃, eV": {"over_valence": 1.94, "under_conduction": 3.5}, "at the fixed atoms of charge +1": {"vertical_level_eV": 2.98, "relaxation_energy_eV": 1.41}, "at the fixed atoms of charge 0": {"vertical_level_eV": -0.29, "relaxation_energy_eV": 1.86}, "eV in a cell of twice the area": 1.53}}], "U = E(q+1) + E(q−1) − 2E(q), in eV, by q": {"+1": {"HSE06": 0.06, "HISS": 0.04, "TASK": -0.1, "r²SCAN": 0.08}}, "charge_states": [{"charge": "+2", "formation_energy_eV": {"HSE06": -1.21, "HISS": -2.12, "r²SCAN": -0.32}, "in_HSE06": {"net_spin_moment_mu_B": 2, "atoms": [{"atom": "O286", "bonds_angstrom": {"Ga87": 1.964, "Ga57": 2.004, "Ga86": 2.028, "Ga90": 2.059}, "bond_angles_degrees": [99.8, 110.2, 110.5, 111.6, 112.1, 112.2], "iao_charge": -0.7}, {"atom": "N102", "bonds_angstrom": {"N72": 1.257, "Ga114": 1.979, "Ga111": 1.983}, "bond_angles_degrees": [113.3, 113.7, 133.0], "iao_charge": -0.28, "iao_charge_in_the_clean_stack": -0.86}, {"atom": "N72", "bonds_angstrom": {"N102": 1.257, "Ga87": 1.943, "Ga117": 1.966}, "bond_angles_degrees": [109.6, 112.3, 138.1], "iao_charge": -0.29, "iao_charge_in_the_clean_stack": -0.86}, {"atom": "Ga57", "bonds_angstrom": {"N45": 1.893, "N41": 1.898, "N42": 1.926, "O286": 2.004}, "bond_angles_degrees": [102.2, 103.5, 105.5, 113.0, 114.4, 116.1], "iao_charge": 0.91, "iao_charge_in_the_clean_stack": 0.86}, {"atom": "Ga86", "bonds_angstrom": {"N71": 1.902, "N68": 1.912, "N101": 1.925, "O286": 2.028}, "bond_angles_degrees": [105.7, 106.7, 108.7, 110.0, 111.2, 114.2], "iao_charge": 0.91, "iao_charge_in_the_clean_stack": 0.85}, {"atom": "Ga90", "bonds_angstrom": {"N74": 1.903, "N75": 1.909, "N105": 1.928, "O286": 2.059}, "bond_angles_degrees": [104.6, 106.4, 109.5, 110.5, 110.6, 115.0], "iao_charge": 0.92, "iao_charge_in_the_clean_stack": 0.86}, {"atom": "Ga87", "bonds_angstrom": {"N66": 1.884, "N69": 1.886, "N72": 1.943, "O286": 1.964}, "bond_angles_degrees": [86.1, 106.0, 107.1, 116.9, 117.2, 117.2], "iao_charge": 0.93, "iao_charge_in_the_clean_stack": 0.85}, {"atom": "Ga117", "bonds_angstrom": {"N132": 1.893, "N105": 1.894, "N101": 1.908, "N72": 1.966}, "bond_angles_degrees": [96.0, 97.7, 112.9, 113.1, 116.3, 117.6], "iao_charge": 0.86, "iao_charge_in_the_clean_stack": 0.85}], "new_bonds_angstrom": {"Ga57–O286": 2.0, "N72–N102": 1.26, "N72–Ga117": 1.97, "Ga86–O286": 2.03, "Ga87–O286": 1.96, "Ga90–O286": 2.06}, "broken_bonds_angstrom": {"Ga57–N72": 4.47, "N72–Ga86": 3.28, "N72–Ga90": 3.25, "Ga87–N102": 2.68, "N102–Ga117": 2.66}, "largest_move_of_a_host_atom_angstrom": {"within 5 Å": 2.52, "beyond": 0.35}, "hirshfeld_spins": {"N102": 0.74, "N72": 0.71}, "hyperfine_couplings_MHz": [{"atom": "Ga87", "isotope": "Ga-69", "isotropic": 95.0, "principal_values": [82.9, 84.7, 117.4]}, {"atom": "Ga117", "isotope": "Ga-69", "isotropic": 57.0, "principal_values": [45.4, 45.7, 79.7]}, {"atom": "Ga114", "isotope": "Ga-69", "isotropic": 42.0, "principal_values": [30.5, 30.6, 65.0]}, {"atom": "Ga111", "isotope": "Ga-69", "isotropic": 40.8, "principal_values": [29.2, 29.3, 63.8]}], "localised_orbitals": [{"eV": -0.7, "spin": "up", "filling": 1.0, "share_on_the_near_atoms": 0.32, "largest_shares": {"N72": 0.23, "N102": 0.18, "N126": 0.04}}], "included_correction_for_periodic_images_eV": 0.38, "near_atoms_angstrom": {"O286": [-0.37, -0.48, -0.92], "Ga90": [1.47, 0.1, -0.18], "N72": [-1.38, 0.54, 1.32], "Ga87": [-1.75, 0.86, -0.56], "N105": [1.45, 0.06, 1.75], "Ga86": [-0.86, -2.31, -0.21], "Ga117": [-0.2, -0.6, 2.41], "N75": [1.77, 1.87, -0.81], "N101": [-0.82, -2.26, 1.72], "Ga57": [-0.4, -0.47, -2.92], "N74": [2.68, -1.21, -0.83], "N66": [-1.31, 2.66, -0.87], "Ga84": [0.45, 3.15, -0.18], "N102": [-2.11, 1.23, 2.08], "N45": [1.35, 0.09, -3.35], "N71": [0.48, -3.5, -0.86], "N99": [0.42, 3.14, 1.78], "N69": [-3.54, 0.35, -0.86], "N68": [-2.62, -2.69, -0.85], "N42": [-1.74, 0.85, -3.34], "Ga111": [-1.32, 2.98, 2.57], "N41": [-0.86, -2.24, -3.43], "N132": [-0.42, -0.33, 4.27], "Ga114": [-3.83, 0.35, 2.53]}}, "change of HSE06's formation energy in a cell of twice the area, eV": 0.05, "higher_forms_without_the_electronic_search": {"r²SCAN": [{"eV_higher": 0.18, "net_spin_moment_mu_B": 2, "new_bonds_angstrom": {"Ga57–O286": 2.0, "N72–N101": 1.27, "N72–Ga117": 1.97, "Ga86–O286": 1.96, "Ga87–O286": 2.04, "Ga90–O286": 2.06}, "broken_bonds_angstrom": {"Ga57–N72": 4.44, "N72–Ga87": 3.23, "N72–Ga90": 3.2, "Ga86–N101": 2.64, "N101–Ga117": 2.7}}, {"eV_higher": 0.25, "net_spin_moment_mu_B": 2, "new_bonds_angstrom": {"Ga57–O286": 2.05, "N72–N102": 1.27, "N72–Ga114": 1.97, "Ga86–O286": 2.02, "Ga87–O286": 1.97, "Ga90–O286": 2.07}, "broken_bonds_angstrom": {"Ga57–N72": 4.75, "N72–Ga86": 3.61, "N72–Ga90": 4.0, "Ga87–N102": 2.72, "N102–Ga114": 2.71}}, {"eV_higher": 0.33, "net_spin_moment_mu_B": 2, "new_bonds_angstrom": {"Ga54–N72": 1.98, "Ga57–O286": 2.06, "N69–N72": 1.27, "Ga86–O286": 2.04, "Ga87–O286": 1.96, "Ga90–O286": 2.01}, "broken_bonds_angstrom": {"Ga54–N69": 2.71, "Ga57–N72": 3.2, "N69–Ga87": 2.68, "N72–Ga86": 3.58, "N72–Ga90": 4.62}}, {"eV_higher": 0.69, "net_spin_moment_mu_B": 0, "new_bonds_angstrom": {"Ga57–O286": 2.0, "N72–N102": 1.26, "N72–Ga117": 1.95, "Ga86–O286": 2.01, "Ga87–O286": 1.97, "Ga90–O286": 2.06, "O155–Al213": 2.18}, "broken_bonds_angstrom": {"Ga57–N72": 4.5, "N72–Ga86": 3.3, "N72–Ga90": 3.28, "Ga87–N102": 2.69, "N102–Ga117": 2.67}}, {"eV_higher": 0.97, "net_spin_moment_mu_B": 0, "new_bonds_angstrom": {"Ga57–O286": 2.05, "N69–N72": 1.26, "N72–Ga82": 1.95, "Ga86–O286": 2.04, "Ga87–O286": 1.94, "Ga90–O286": 1.99}, "broken_bonds_angstrom": {"Ga57–N72": 3.56, "N69–Ga82": 2.75, "N69–Ga87": 2.59, "N72–Ga86": 3.22, "N72–Ga90": 4.63}}, {"eV_higher": 2.37, "net_spin_moment_mu_B": 0, "new_bonds_angstrom": {"Ga59–O286": 2.03, "N74–O286": 1.32, "Ga89–O286": 1.98}, "broken_bonds_angstrom": {"Ga59–N74": 2.78, "N74–Ga89": 2.73}}, {"eV_higher": 2.6, "net_spin_moment_mu_B": 0, "new_bonds_angstrom": {"N74–O286": 1.33, "Ga89–O286": 1.97, "Ga90–O286": 1.96}, "broken_bonds_angstrom": {"N74–Ga89": 2.71, "N74–Ga90": 2.7}}]}}, {"charge": "+1", "formation_energy_eV": {"HSE06": 0.3, "HISS": -0.23, "r²SCAN": 0.67}, "in_HSE06": {"net_spin_moment_mu_B": 1, "atoms": [{"atom": "O286", "bonds_angstrom": {"Ga57": 1.969, "Ga86": 2.011, "Ga87": 2.02, "Ga90": 2.051}, "bond_angles_degrees": [102.1, 108.1, 110.2, 110.6, 111.9, 113.6], "iao_charge": -0.7}, {"atom": "N72", "bonds_angstrom": {"N102": 1.332, "Ga87": 1.853, "Ga117": 1.873}, "bond_angles_degrees": [109.1, 109.8, 141.1], "iao_charge": -0.47, "iao_charge_in_the_clean_stack": -0.86}, {"atom": "N102", "bonds_angstrom": {"N72": 1.332, "Ga114": 1.887, "Ga111": 1.9}, "bond_angles_degrees": [112.8, 112.9, 134.2], "iao_charge": -0.48, "iao_charge_in_the_clean_stack": -0.86}, {"atom": "Ga57", "bonds_angstrom": {"N45": 1.9, "N41": 1.906, "N42": 1.928, "O286": 1.969}, "bond_angles_degrees": [102.4, 105.7, 105.8, 112.7, 113.6, 115.2], "iao_charge": 0.91, "iao_charge_in_the_clean_stack": 0.86}, {"atom": "Ga86", "bonds_angstrom": {"N71": 1.913, "N101": 1.92, "N68": 1.921, "O286": 2.011}, "bond_angles_degrees": [105.1, 107.1, 109.7, 109.7, 112.0, 113.1], "iao_charge": 0.91, "iao_charge_in_the_clean_stack": 0.85}, {"atom": "Ga90", "bonds_angstrom": {"N74": 1.911, "N75": 1.912, "N105": 1.922, "O286": 2.051}, "bond_angles_degrees": [103.5, 106.3, 108.5, 110.3, 113.4, 114.8], "iao_charge": 0.92, "iao_charge_in_the_clean_stack": 0.86}, {"atom": "Ga87", "bonds_angstrom": {"N72": 1.853, "N69": 1.895, "N66": 1.914, "O286": 2.02}, "bond_angles_degrees": [86.9, 107.9, 113.1, 113.9, 114.4, 117.3], "iao_charge": 0.92, "iao_charge_in_the_clean_stack": 0.85}, {"atom": "Ga117", "bonds_angstrom": {"N72": 1.873, "N105": 1.903, "N132": 1.91, "N101": 1.939}, "bond_angles_degrees": [96.2, 101.6, 112.5, 113.3, 114.9, 116.7], "iao_charge": 0.86, "iao_charge_in_the_clean_stack": 0.85}], "new_bonds_angstrom": {"Ga57–O286": 1.97, "N72–N102": 1.33, "N72–Ga117": 1.87, "Ga86–O286": 2.01, "Ga87–O286": 2.02, "Ga90–O286": 2.05, "O155–Al213": 2.21}, "broken_bonds_angstrom": {"Ga57–N72": 4.44, "N72–Ga86": 3.23, "N72–Ga90": 3.2, "Ga87–N102": 2.62, "N102–Ga117": 2.63}, "largest_move_of_a_host_atom_angstrom": {"within 5 Å": 2.49, "beyond": 0.3}, "hirshfeld_spins": {"N72": 0.38, "N102": 0.35}, "hyperfine_couplings_MHz": [{"atom": "Ga111", "isotope": "Ga-69", "isotropic": 89.3, "principal_values": [73.8, 75.0, 119.1]}, {"atom": "Ga114", "isotope": "Ga-69", "isotropic": 75.2, "principal_values": [61.7, 63.4, 100.5]}, {"atom": "Ga87", "isotope": "Ga-69", "isotropic": 76.0, "principal_values": [63.1, 65.1, 99.9]}, {"atom": "Ga117", "isotope": "Ga-69", "isotropic": 59.9, "principal_values": [48.3, 50.1, 81.3]}], "localised_orbitals": [{"eV": 0.22, "spin": "up", "filling": 1.0, "share_on_the_near_atoms": 0.45, "largest_shares": {"N72": 0.34, "N102": 0.31}}, {"eV": 0.46, "spin": "up", "filling": 1.0, "share_on_the_near_atoms": 0.4, "largest_shares": {"N102": 0.35, "N72": 0.28}}, {"eV": 0.88, "spin": "down", "filling": 1.0, "share_on_the_near_atoms": 0.42, "largest_shares": {"N102": 0.35, "N72": 0.31}}, {"eV": 2.8, "spin": "down", "filling": 0.0, "share_on_the_near_atoms": 0.48, "largest_shares": {"N72": 0.34, "N102": 0.31}}], "included_correction_for_periodic_images_eV": 0.11, "near_atoms_angstrom": {"O286": [-0.34, -0.5, -0.93], "Ga90": [1.46, 0.09, -0.16], "N72": [-1.34, 0.5, 1.33], "Ga87": [-1.79, 0.82, -0.44], "N105": [1.52, 0.06, 1.76], "Ga117": [-0.18, -0.53, 2.37], "Ga86": [-0.86, -2.3, -0.2], "N75": [1.76, 1.87, -0.81], "N101": [-0.8, -2.25, 1.72], "Ga57": [-0.41, -0.47, -2.9], "N74": [2.68, -1.22, -0.83], "N66": [-1.33, 2.63, -0.86], "Ga84": [0.42, 3.13, -0.15], "N102": [-2.12, 1.23, 2.13], "N45": [1.35, 0.08, -3.36], "N99": [0.41, 3.13, 1.8], "N71": [0.47, -3.51, -0.85], "N69": [-3.58, 0.35, -0.88], "N68": [-2.62, -2.69, -0.85], "N42": [-1.75, 0.84, -3.36], "Ga111": [-1.34, 2.89, 2.61], "N41": [-0.86, -2.25, -3.43], "N132": [-0.4, -0.32, 4.26], "Ga114": [-3.78, 0.41, 2.47]}}, "change of HSE06's formation energy in a cell of twice the area, eV": -0.01, "higher_forms_without_the_electronic_search": {"r²SCAN": [{"eV_higher": 0.23, "net_spin_moment_mu_B": 1, "new_bonds_angstrom": {"Ga54–N72": 1.88, "Ga57–O286": 2.03, "N69–N72": 1.35, "N72–Ga83": 1.88, "Ga86–O286": 2.03, "Ga87–O286": 1.99, "Ga90–O286": 1.97}, "broken_bonds_angstrom": {"Ga54–N69": 2.58, "Ga57–N72": 3.95, "N69–Ga83": 2.78, "N72–Ga86": 4.41, "N72–Ga87": 2.55, "N72–Ga90": 5.48}}, {"eV_higher": 0.31, "net_spin_moment_mu_B": 1, "new_bonds_angstrom": {"Ga57–O286": 2.01, "N72–N102": 1.34, "N72–Ga114": 1.88, "Ga86–O286": 2.01, "Ga87–O286": 2.01, "Ga90–O286": 2.06, "O155–Al213": 2.16}, "broken_bonds_angstrom": {"Ga57–N72": 4.73, "N72–Ga86": 3.57, "N72–Ga90": 4.02, "Ga87–N102": 2.69, "N102–Ga114": 2.67}}, {"eV_higher": 0.48, "net_spin_moment_mu_B": 1, "new_bonds_angstrom": {"Ga57–O286": 1.93, "N72–O286": 1.35, "Ga86–O286": 1.93}, "broken_bonds_angstrom": {"Ga57–N72": 2.72, "N72–Ga86": 2.71}}, {"eV_higher": 0.54, "net_spin_moment_mu_B": 1, "new_bonds_angstrom": {"N72–O286": 1.35, "Ga87–O286": 1.95, "Ga90–O286": 1.95}, "broken_bonds_angstrom": {"N72–Ga87": 2.69, "N72–Ga90": 2.72}}, {"eV_higher": 0.61, "net_spin_moment_mu_B": 1, "new_bonds_angstrom": {"N74–O286": 1.35, "Ga89–O286": 1.94, "Ga90–O286": 1.94}, "broken_bonds_angstrom": {"N74–Ga89": 2.69, "N74–Ga90": 2.71}}]}}, {"charge": "0", "formation_energy_eV": {"HSE06": 1.87, "HISS": 1.7, "r²SCAN": 1.75}, "in_HSE06": {"net_spin_moment_mu_B": 0, "atoms": [{"atom": "O286", "bonds_angstrom": {"N72": 1.433, "Ga90": 1.798, "Ga87": 2.137, "Ga117": 2.278}, "bond_angles_degrees": [63.9, 90.5, 99.9, 119.8, 131.8, 147.0], "iao_charge": -0.5}, {"atom": "N72", "bonds_angstrom": {"O286": 1.433, "Ga86": 1.91, "Ga57": 1.919, "Ga87": 1.982}, "bond_angles_degrees": [75.6, 98.1, 115.9, 117.0, 119.3, 121.8], "iao_charge": -0.52, "iao_charge_in_the_clean_stack": -0.86}, {"atom": "Ga90", "bonds_angstrom": {"O286": 1.798, "N74": 1.894, "N75": 1.91, "N105": 1.935}, "bond_angles_degrees": [82.7, 99.4, 114.2, 116.6, 117.0, 118.9], "iao_charge": 0.91, "iao_charge_in_the_clean_stack": 0.86}], "new_bonds_angstrom": {"N72–O286": 1.43, "Ga87–O286": 2.14, "Ga90–O286": 1.8, "Ga117–O286": 2.28}, "broken_bonds_angstrom": {"N72–Ga90": 2.95}, "largest_move_of_a_host_atom_angstrom": {"within 5 Å": 0.52, "beyond": 0.08}, "included_correction_for_periodic_images_eV": 0.0, "near_atoms_angstrom": {"O286": [0.0, 0.0, 0.0], "N72": [-0.89, -0.59, -0.96], "Ga90": [1.78, 0.22, 0.0], "Ga87": [-1.92, 0.92, -0.18], "Ga117": [-0.35, -0.34, 2.23], "N105": [1.55, 0.15, 1.91], "Ga86": [-0.96, -2.35, -0.21], "N102": [-1.8, 0.9, 1.76], "N75": [1.88, 1.96, -0.8], "N101": [-0.84, -2.19, 1.71], "Ga57": [-0.49, -0.45, -2.83], "N66": [-1.33, 2.63, -0.84], "N74": [2.74, -1.2, -0.8], "Ga84": [0.46, 3.12, -0.17], "N45": [1.3, 0.09, -3.31], "N71": [0.46, -3.49, -0.84], "N99": [0.47, 3.14, 1.78]}}, "change of HSE06's formation energy in a cell of twice the area, eV": -0.05, "higher_forms_without_the_electronic_search": {"r²SCAN": [{"eV_higher": 0.05, "net_spin_moment_mu_B": 0, "new_bonds_angstrom": {"N72–O286": 1.47, "Ga87–O286": 2.02, "Ga90–O286": 1.81}, "broken_bonds_angstrom": {"N72–Ga90": 2.96}}, {"eV_higher": 0.08, "net_spin_moment_mu_B": 0, "new_bonds_angstrom": {"N72–O286": 1.48, "Ga86–O286": 2.03, "Ga90–O286": 1.81}, "broken_bonds_angstrom": {"N72–Ga90": 2.96}}, {"eV_higher": 0.12, "net_spin_moment_mu_B": 0, "new_bonds_angstrom": {"N71–O286": 1.48, "Ga86–O286": 2.05, "Ga89–O286": 1.81}, "broken_bonds_angstrom": {"N71–Ga89": 2.95}}, {"eV_higher": 0.54, "net_spin_moment_mu_B": 0, "new_bonds_angstrom": {"Ga57–O286": 1.95, "N72–N102": 1.45, "N72–Ga117": 1.82, "Ga86–O286": 2.0, "Ga87–O286": 2.07, "Ga90–O286": 2.03, "O155–Al213": 2.1}, "broken_bonds_angstrom": {"Ga57–N72": 4.43, "N72–Ga86": 3.21, "N72–Ga90": 3.15, "Ga87–N102": 2.74, "N102–Ga117": 2.55}}, {"eV_higher": 0.74, "net_spin_moment_mu_B": 0, "new_bonds_angstrom": {"Ga57–O286": 1.98, "N69–N72": 1.54, "N72–Ga82": 1.83, "Ga86–O286": 2.0, "Ga87–O286": 2.19, "Ga90–O286": 1.92}, "broken_bonds_angstrom": {"Ga57–N72": 3.07, "N69–Ga82": 2.85, "N72–Ga86": 2.86, "N72–Ga90": 4.45}}]}}], "to_add_to_HSE06's_formation_energies_eV": {"with O from amorphous Al₂O₃ that is in equilibrium with the element Al": 5.0}, "agreement_of_the_functionals": {"formation_energies_of_one_sign": "2 of 3"}, "run_times": ["r²SCAN relaxation in our DFT code, 33 runs (285 to 286 atoms): 92 to 1,380 s each on 16 vCPUs (AMD EPYC, AMD EPYC 9755, Intel Xeon, Intel Xeon 6975P-C).", "search of the defect's forms with the learned potential PET-MAD, 2 runs (286 atoms): 255 to 463 s each on 16 vCPUs (Intel Xeon).", "r²SCAN single point with a search for lower states in our DFT code, 4 runs (285 to 286 atoms): 131 to 1,036 s each on 16 vCPUs (AMD EPYC, AMD EPYC 9755).", "r²SCAN rough single points on the proposed forms in our DFT code, 8 runs (286 atoms): 107 to 526 s each on 16 vCPUs (AMD EPYC, AMD EPYC 9755, Intel Xeon, Intel Xeon 6975P-C, Intel Xeon Platinum 8375C).", "relaxations with a learned potential, and not DFT, 6 runs (286 atoms): 8 to 14 s each on one shared H100.", "HSE06 relaxation in our DFT code, 3 runs (285 to 286 atoms): 295 to 628 s each on 16 vCPUs (AMD EPYC).", "HSE06 single point with a search for lower states in our DFT code, 8 runs (285 to 286 atoms): 611 to 4,109 s each on 32 vCPUs (AMD EPYC, Intel Xeon).", "HSE06 relaxation in our DFT code, 2 runs (286 atoms): 491 to 995 s each on 32 vCPUs (AMD EPYC, Intel Xeon).", "HISS single point with a search for lower states in our DFT code, 4 runs (285 to 286 atoms): 607 to 3,139 s each on 32 vCPUs (AMD EPYC, Intel Xeon).", "TASK single point with a search for lower states in our DFT code, 4 runs (285 to 286 atoms): 132 to 569 s each on 16 vCPUs (AMD EPYC, Intel Xeon 6975P-C).", "HSE06 relaxation in our DFT code (570 atoms): 684 s on 60 vCPUs (Intel Xeon).", "HSE06 relaxation in our DFT code, 3 runs (571 atoms): 49 to 116 s each on one H100."]}